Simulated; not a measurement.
{"formula": "La7Rh4Ir", "space_group": "Cm", "property": "Bader charges", "method": {"name": "r²SCAN, with Bader's analysis of the density", "program": "our DFT code", "known_error": "In our tests on over 100 crystals, our DFT code's and VASP's mean charges of an element differed by 0.01 e in the median, and by about 0.3 e at most, in perchlorates, where our DFT code's match a calculation with all the electrons."}, "notes": ["Sites are numbered by element in the order of the structure's list, and are given only where an element's atoms differ by 0.05 e or more.", "A Bader charge is not an oxidation state: in a salt it's usually smaller, and in an alloy it also counts how the atoms share the space.", "Our own script averages the atoms' charges, and gives any maximum of the density on a bond between two like atoms of a non-metal or metalloid to those atoms.", "Electrons between the atoms, as in an electride, count as an atom's unless the density has a maximum there.", "The values leave out spin–orbit coupling."], "values": {"mean_charges_e": {"La": 1.24, "Rh": -1.7, "Ir": -1.86}, "charges_of_unlike_sites_e": {"La1": 1.22, "La2": 1.19, "La3": 1.26, "La4": 1.22, "La5": 1.3, "La6": 1.22, "La7": 1.28, "Rh1": -1.65, "Rh2": -1.76, "Rh3": -1.77, "Rh4": -1.64}, "mean_basin_volumes_Å3": {"La": 25.1, "Rh": 31.5, "Ir": 32.4}}, "structure": {"cell": {"a": 13.684, "b": 4.076, "c": 12.478, "beta": 106.05}, "sites": [["La", "2a", 0, 0, 0], ["La", "2a", 0.0857, 0, 0.5724], ["La", "2a", 0.3052, 0, 0.4259], ["La", "2a", 0.3876, 0, 0.7339], ["La", "2a", 0.5441, 0, 0.2873], ["La", "2a", 0.6985, 0, 0.8388], ["La", "2a", 0.7797, 0, 0.1484], ["Rh", "2a", 0.043, 0, 0.7863], ["Rh", "2a", 0.3469, 0, 0.9677], ["Rh", "2a", 0.7369, 0, 0.6], ["Rh", "2a", 0.9303, 0, 0.364], ["Ir", "2a", 0.1573, 0, 0.2117]], "relaxed_in": "r²SCAN", "starting_structure": "a calculated one from the Alexandria database"}, "ground_state": {"method": "r²SCAN", "program": "our DFT code", "energy_above_hull_meV_per_atom": 24, "magnetic_order": "none"}, "run_times": {"this_property": ["Our DFT code, r²SCAN single point with Bader charges (12 atoms, 288 k-points): 42 s on 16 vCPUs (AMD EPYC)."]}}